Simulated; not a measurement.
{"formula": "Ba2ScSbO6", "space_group": "Fm-3m", "property": "point defect", "of": {"defect": "Sc on Sb's site"}, "method": {"name": "DD-RSH-CAM supercell at one k-point, with the atoms held where r²SCAN left them after a search in PBEsol, and corrected for its size", "program": "VASP 6.6.1, with our DFT code for the band gap and the permittivities, and pydefect 0.10.1 for the correction"}, "notes": ["Where Sc has a partly filled d or f shell, its levels are less sure, since its structures and spins come from semilocal functionals, and a hybrid too can misplace such a shell.", "This Sc has no valence electron left to give once the defect's charge is −2, so at 0 the further holes are on the host's atoms. Only the nearest neighbours are listed, so longer bonds may be left out.", "In our tests on nine oxides of Zn, Cd or main-group metals, DD-RSH-CAM's gap was always wider than the measured one, by 0.7 eV on average. So this gap may be too wide, and levels may lie nearer one edge or both than is given.", "The remaining notes are on the crystal's structure and ground state.", "The gap in r²SCAN is typically 20 to 30% too narrow, by our tests."], "caution": "Some of these results are doubtful; see the notes after them.", "structure": {"cell": {"a": 8.221}, "sites": [["Ba", "8c", 0.25, 0.25, 0.25], ["Sc", "4a", 0, 0, 0], ["Sb", "4b", 0.5, 0.5, 0.5], ["O", "24e", 0.257, 0, 0]], "relaxed_in": "r²SCAN", "starting_structure": "a calculated one from the Materials Cloud three-dimensional crystals database, as copied in the data set Massive Atomic Diversity"}, "values": {"host_band_gap_eV": 6.84, "stable_charges": null, "transition_levels": [{"charges": "+1/0", "above_valence_band_eV": null, "below_conduction_band_eV": null}, {"charges": "0/-1", "above_valence_band_eV": null, "below_conduction_band_eV": null}, {"charges": "-1/-2", "above_valence_band_eV": 1.93, "below_conduction_band_eV": 4.92}]}, "ground_state": {"method": "r²SCAN", "program": "our DFT code", "energy_above_hull_meV_per_atom": 0, "magnetic_order": "none"}, "notes_on_the_results": {"notes": ["Charges from +2 to −2 were calculated, in a supercell of 60 atoms whose images lie 10.1 Å apart. There, at one mean-value k-point, away from Γ, VASP relaxed 16 defect structures with PBEsol, and then, with r²SCAN, the best at each charge that the defect held. A relaxation stops, often at its first step in the second functional, once it is predicted to gain under 4 meV more in the first or 8 meV in the second, and that gain is counted. One that runs out of steps may have up to 50 meV left. The size correction (after Kumagai and Oba) uses a static permittivity of 20.", "VASP then ran DD-RSH-CAM on five of the defect's structures and on the perfect cell, with the atoms held. Those are the states that were stable in r²SCAN or might become so, with any other spin that lay lowest in PBEsol but that neither of the two could hold, and the hybrid hasn't tested any other charge. The valence-band top is the perfect cell's highest level, moved by r²SCAN's step from its k-point to the true top, and the gap of 6.8 eV is DD-RSH-CAM's by our DFT code. These values leave out spin–orbit coupling, which hardly changes the ground state's gap. DD-RSH-CAM's share of exact exchange falls from 100% at short range to 24% at long range, which is the inverse of the crystal's electronic permittivity, and is half way between at 0.3 Å.", "The study in r²SCAN has these doubts. The closed shell at a charge of 0 came out unstable beside a stable open one, from whose structure it wasn't started. So a lower form or spin of it may have been missed, and its energy and levels aren't settled. The hybrid ran only on its structures, so a level beside a charge of 0 isn't settled here either.", "As the Fermi level rises through the gap, the defect's charge seems to go from +1 to 0, then −1, then −2. (+1/0) isn't settled, and came out 1.15 eV above the valence-band top and 5.70 eV below the conduction-band bottom. (0/−1) isn't settled, and came out 1.45 eV above the valence-band top and 5.40 eV below the conduction-band bottom. (−1/−2) lies 1.93 eV above the valence-band top and 4.92 eV below the conduction-band bottom.", "Counting from the valence-band top, the study from r²SCAN's energies, in HSE06's gap of 5.3 eV, has (+1/−1) at 0.54 eV; (−1/−2) at 1.08 eV. That puts (+1/−1) 4.80 eV and (−1/−2) 4.26 eV below HSE06's conduction-band bottom. Not all of that study's levels are settled.", "At a charge of −2, it has 6 O at 2.11 Å, where Sb had 6 O at 2.00 Å. At a charge of −1, with one unpaired electron and 77% of the atoms' spin on one O, it has 6 O at 2.03 to 2.17 Å, where Sb had 6 O at 2.00 Å. At a charge of 0, it has 6 O at 1.98 to 2.11 Å, where Sb had 6 O at 2.00 Å, and 2 O atoms have moved 0.7 to 0.8 Å off their sites, and two O have formed a bond of 1.52 Å. At a charge of +1, with one unpaired electron and 70% of the atoms' spin on one O, it has 6 O at 1.97 to 2.11 Å, where Sb had 6 O at 2.00 Å, and lies 0.3 Å off the site, and 2 O atoms have moved 0.7 Å off their sites, and two O have formed a bond of 1.49 Å.", "At a charge of +1, DD-RSH-CAM leaves a force of 3.0 eV/Å, net of any in the perfect cell, on an atom, so that state might gain up to some tenths of an eV by relaxing."], "on_the_method": {"known_error": "This sort of defect wasn't checked systematically, but donors' levels deeper than 0.1 eV were 0.4 eV from measured ones on average, and anion vacancies' 0.2 eV."}}, "run_times": {"this_property": ["Our DFT code, r²SCAN DFPT permittivity and Born charges with their ground state (10 atoms, 4×4×4 k-mesh, further k-points of its own for the field's response): 12 s on 4 vCPUs (Intel Xeon 6975P-C).", "Our DFT code, RPA@r²SCAN dielectric matrix at one q-point with its ground state (10 atoms, 4 k-points, 1,247 empty bands, 150 eV screening cutoff): 14 s on 16 vCPUs (Intel Xeon).", "Our DFT code, DD-RSH-CAM single point (10 atoms, 4×4×4 k-mesh): 24 s on 16 vCPUs (Intel Xeon).", "Our DFT code, HSE06 single point (10 atoms, 4×4×4 k-mesh): 12 s on 16 vCPUs (Intel Xeon).", "Our DFT code, r²SCAN single point with band energies (10 atoms, 5×5×5 k-mesh, bands at 4 k-points): 8 s on 4 vCPUs (Intel Xeon).", "Our DFT code, r²SCAN DFPT Γ-point phonons, permittivity and Born charges with their ground state (10 atoms, 4×4×4 k-mesh, further k-points of its own for the field's response): 37 s on 4 vCPUs (AMD EPYC).", "pydefect, finite-size charge corrections, 24 runs: 2 to 5 s each on 4 vCPUs, summing to 73 s.", "Its runs, timed or not, include those on the perfect crystal, and the semilocal search for the defect's structures."]}}